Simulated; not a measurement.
{"property": "formation energy and charge levels of a defect in a 2D semiconductor or insulator", "host": "monolayer WS₂ (2H) under 2% biaxial tension", "formula": "WS2", "defect": "an interstitial of S inside the layer", "symbol": "S_i", "series": ["Interstitials in monolayer WS₂ under 2% biaxial tension, with what is put in changing", "S_i in monolayer WS₂, with the biaxial strain changing"], "method": "Plane-wave PAW DFT in our DFT code, on a free-standing monolayer that repeats only in its plane, with no symmetry and no vibrations. r²SCAN+rVV10 made 109 rough relaxations in a cell of 48 sites at one k-point, from different sites, remade bonds, random moves and net spins, and from the lowest neutral shapes among 120 relaxations in the learned potential PET-MAD and in another. r²SCAN+rVV10 relaxed the lowest few at each charge in the main cell of 108 sites at Γ, and HSE06, which has no dispersion here, relaxed the lowest few of those, and each charge's shape at the next. r²SCAN+rVV10 also tried HSE06's lowest. rev-vdW-DF2 relaxed only r²SCAN+rVV10's lowest, or failing that HSE06's. Each of these three functionals has its own lattice, which is strained and held. Forces were brought under 0.025 eV/Å. The charges from −2 to +2 were tried. The screened hybrid is a single point on HSE06's structure. It is r²SCAN with a share of exact exchange that follows the sheet's calculated screening, from 6% at short range to 100% at long range. Spin–orbit coupling is only in the values that name it, which are single points with any moment along the normal. Each listed charge's lowest state in the main cell was tested by our DFT code's search for lower electronic states. A charged cell is corrected to a lone defect by our own form of the dielectric-slab correction (after Komsa and others, Phys. Rev. X 4, 031044), with r²SCAN+rVV10's static polarisabilities and the far atoms' potentials.", "lab_check_and_known_error": "This kind missed its lab check for levels, sites and ionisation energies, and passed it for the type of doping. The levels were measured by tunnelling in Mo and W dichalcogenides on substrates, while these sheets are free, and are themselves uncertain by 0.1 to 0.35 eV. With spin–orbit shifts added, HSE06's one-electron levels missed 21 measured depths by 0.30 eV on average (14% of the gap, against a mark of 10%), mostly by being shallower, and ordered 87% of clearly different pairs rightly. Its charge transition levels missed 12 by 0.29 eV (15%), the screened hybrid's by 0.27 (14%), and both ordered only 55% rightly. HSE06 had the measured type of doping in 24 of 26 cases, and the site, shape or spin in 10 of 14, some of them measured on thicker crystals, and two hosts' ionisation energies missed by 3% on average. Before doubtful measurements were set aside those were 25 of 29, 10 of 15 and, for three hosts, 6%. No formation energy was checked against a measurement. In r²SCAN+rVV10, and mostly in Mo and W dichalcogenides, a cell about twice as large moved formation energies and levels by 0.02 eV on average (under 1% of the mean energy or gap), though a shallow carrier's can move by 0.2. In that functional VASP repeated 49 formation energies to 0.02 eV on average (0.7% of their mean size), and 99 levels to under 0.01 eV (0.3% of the gap). In 59 cases from across this kind, a search with three times the starts found an HSE06 state that was over 0.1 eV lower (4% of a typical gap) at 10 of 195 charges, by up to 0.85 eV, though at none in a Mo or W dichalcogenide.", "definitions": "A defect counts as named while its guests stay near their sites and no other atom leaves its own by most of a bond. Other defects of the same atoms, such as swaps, weren't searched in full. Charge transition levels are thermodynamic, between the lowest shapes and spins found at each charge, and include the weakly screened energy of charging a sheet in vacuum. Of the band gaps, only the screened hybrid's and G₀W₀'s have that energy too, so a level just beyond another method's edge (a negative depth) can be inside a free sheet's gap. The screened hybrid's depths can be a few tenths of an eV too large, as its gap is mostly wider than G₀W₀'s and lacks spin–orbit coupling. A substrate or a dielectric would narrow the gap, and make donors and acceptors shallower. A carrier spreads over the cell if its mean weight on the outer half of the atoms is over 60% of that on all. A charge that is only such a carrier isn't counted, and a method that doesn't hold a charge has no value for its levels. A defect that is positive at mid-gap acts as a donor, and one that is negative as an acceptor, while a neutral one may still be a deep trap. There two charges are given where a level lies within 0.1 eV, and a neutral defect's spread carrier counts as given up. The screening length is 2π times the in-plane polarisability. One-electron levels are Kohn–Sham eigenvalues above that method's valence band, aligned by the far atoms with no charge correction. They're among the ten bands on either side of the last filled one, less those that spread over the cell. Without spin or spin–orbit coupling each holds two electrons. HSE06's solid reservoirs have r²SCAN+rVV10's cells, which are scaled to its own minimum unless they hold layers, chains or molecules. In a limit that is rich in one of the host's elements, the monolayer sets the other's, and no further compound is considered. A method in which the monolayer is unstable against its elements has no such limits. Heights count from the bent sheet, and nearest atoms are in Å from the defect's middle, with z along the normal. Moments are Hirshfeld's. A small v is a vacancy.", "notes": ["In HSE06 and r²SCAN+rVV10 neutral S_i is metastable, since the same atoms are lower as another defect, which is described at the end. No barrier between them was calculated, and no other neutral value is of that form.", "S_i(-2) fits the model of its charge poorly, so its correction is less sure.", "In HSE06 the level to the charge +2 lies well inside the valence band, and isn't listed."], "host_values": {"lattice_constants_Å": {"HSE06": [3.222], "r²SCAN+rVV10": [3.233], "rev-vdW-DF2": [3.237]}, "bonds_in_HSE06_Å": {"W–S": [2.41]}, "band_gap_eV": {"HSE06": 1.87, "screened hybrid": 2.42, "r²SCAN+rVV10": 1.47, "rev-vdW-DF2": 1.45, "r²SCAN+rVV10 with spin–orbit coupling": 1.43}, "valence_band_from_the_vacuum_eV": {"HSE06": -6.02, "screened hybrid": -6.32, "r²SCAN+rVV10": -5.82, "rev-vdW-DF2": -5.87, "r²SCAN+rVV10 with spin–orbit coupling": -5.79}, "static_screening_length_in_r²SCAN+rVV10_Å": 39.2, "formation_energy_eV_per_formula_unit": {"HSE06": -2.7, "r²SCAN+rVV10": -2.51, "rev-vdW-DF2": -2.45}}, "formation_energy_when_neutral_eV": {"caution": "Some of these results are doubtful; see the notes after them.", "from α-S": {"HSE06": 5.88, "r²SCAN+rVV10": 5.73, "rev-vdW-DF2": 5.41}, "W-rich": {"HSE06": 7.23, "r²SCAN+rVV10": 6.98, "rev-vdW-DF2": 6.63}, "S-rich": {"HSE06": 5.88, "r²SCAN+rVV10": 5.73, "rev-vdW-DF2": 5.41}, "notes_on_the_results": {"caution": ["At the charge 0 the same atoms were 4.6 eV lower as another defect, in HSE06, which isn't counted."]}}, "energy_released_as_the_free_neutral_atom_joins_the_sheet_eV": {"HSE06": -3.05, "r²SCAN+rVV10": -2.66, "rev-vdW-DF2": -2.26}, "charge_with_the_Fermi_level_at_mid_gap": {"HSE06": "0", "screened hybrid": "0", "r²SCAN+rVV10": "0", "rev-vdW-DF2": "0"}, "charges_stable_within_the_gap": {"HSE06": [1, 0], "screened hybrid": [1, 0]}, "charge_transition_levels": [{"transition": "(+1/0)", "caution": "Some of these results are doubtful; see the notes after them.", "from_the_vacuum_eV": {"HSE06": -5.75, "screened hybrid": -5.71, "r²SCAN+rVV10": -5.73, "rev-vdW-DF2": -5.86, "r²SCAN+rVV10 with spin–orbit coupling": -5.72}, "above_the_valence_band_eV": {"HSE06": 0.28, "screened hybrid": 0.61, "r²SCAN+rVV10": 0.09, "rev-vdW-DF2": 0.01, "r²SCAN+rVV10 with spin–orbit coupling": 0.07}, "below_the_conduction_band_eV": {"HSE06": 1.6, "screened hybrid": 1.81, "r²SCAN+rVV10": 1.38, "rev-vdW-DF2": 1.44, "r²SCAN+rVV10 with spin–orbit coupling": 1.36}, "notes_on_the_results": {"caution": ["At the charge +1 the same atoms were 2.6 eV lower as another defect, in r²SCAN+rVV10's rough search, which isn't counted. At the charge 0 the same atoms were 4.6 eV lower as another defect, in HSE06, which isn't counted."]}}, {"transition": "(0/-1)", "caution": "Some of these results are doubtful; see the notes after them.", "from_the_vacuum_eV": {"HSE06": -3.64, "screened hybrid": -3.75, "r²SCAN+rVV10": -3.83, "rev-vdW-DF2": -3.86, "r²SCAN+rVV10 with spin–orbit coupling": -3.85}, "above_the_valence_band_eV": {"HSE06": 2.38, "screened hybrid": 2.58, "r²SCAN+rVV10": 1.98, "rev-vdW-DF2": 2.0, "r²SCAN+rVV10 with spin–orbit coupling": 1.94}, "below_the_conduction_band_eV": {"HSE06": -0.51, "screened hybrid": -0.15, "r²SCAN+rVV10": -0.51, "rev-vdW-DF2": -0.55, "r²SCAN+rVV10 with spin–orbit coupling": -0.52}, "notes_on_the_results": {"caution": ["At the charge -1 the carrier is lower when spread over the cell in HSE06 and r²SCAN+rVV10, where a higher state that holds it is counted. At the charge 0 the same atoms were 4.6 eV lower as another defect, in HSE06, which isn't counted. At the charge -1 the same atoms were 3.1 eV lower as another defect, in r²SCAN+rVV10's rough search, which isn't counted. In HSE06 the charge -1 is never the lowest (negative U)."]}}, {"transition": "(-1/-2)", "caution": "Some of these results are doubtful; see the notes after them.", "from_the_vacuum_eV": {"HSE06": -3.83, "screened hybrid": -3.83, "r²SCAN+rVV10": -3.85, "rev-vdW-DF2": -3.95, "r²SCAN+rVV10 with spin–orbit coupling": -3.84}, "above_the_valence_band_eV": {"HSE06": 2.19, "screened hybrid": 2.49, "r²SCAN+rVV10": 1.96, "rev-vdW-DF2": 1.92, "r²SCAN+rVV10 with spin–orbit coupling": 1.95}, "below_the_conduction_band_eV": {"HSE06": -0.32, "screened hybrid": -0.07, "r²SCAN+rVV10": -0.49, "rev-vdW-DF2": -0.47, "r²SCAN+rVV10 with spin–orbit coupling": -0.53}, "notes_on_the_results": {"caution": ["At the charge -1 the carrier is lower when spread over the cell in HSE06 and r²SCAN+rVV10, where a higher state that holds it is counted. At the charge -1 the same atoms were 3.1 eV lower as another defect, in r²SCAN+rVV10's rough search, which isn't counted. At the charge -2 the same atoms were 1.1 eV lower as another defect, in HSE06, which isn't counted. In HSE06 the charge -1 is never the lowest (negative U)."]}}, {"transition": "(0/-2)", "caution": "Some of these results are doubtful; see the notes after them.", "from_the_vacuum_eV": {"HSE06": -3.74, "screened hybrid": -3.79, "r²SCAN+rVV10": -3.84, "rev-vdW-DF2": -3.91, "r²SCAN+rVV10 with spin–orbit coupling": -3.84}, "above_the_valence_band_eV": {"HSE06": 2.29, "screened hybrid": 2.53, "r²SCAN+rVV10": 1.97, "rev-vdW-DF2": 1.96, "r²SCAN+rVV10 with spin–orbit coupling": 1.95}, "below_the_conduction_band_eV": {"HSE06": -0.41, "screened hybrid": -0.11, "r²SCAN+rVV10": -0.5, "rev-vdW-DF2": -0.51, "r²SCAN+rVV10 with spin–orbit coupling": -0.52}, "notes_on_the_results": {"caution": ["At the charge 0 the same atoms were 4.6 eV lower as another defect, in HSE06, which isn't counted. At the charge -2 the same atoms were 1.1 eV lower as another defect, in HSE06, which isn't counted."]}}], "agreement_of_the_methods": "HSE06, r²SCAN+rVV10 and rev-vdW-DF2 agree on the sign of the formation energy from the elements, and span 0.47 eV, or 8% of the largest. HSE06, screened hybrid, r²SCAN+rVV10 and rev-vdW-DF2 agree on its charge at mid-gap. From the vacuum, the 4 functionals' (+1/0) levels span 0.15 eV, or 8% of HSE06's gap. From the vacuum, the 4 functionals' (0/-1) levels span 0.22 eV, or 12% of HSE06's gap. From the vacuum, the 4 functionals' (-1/-2) levels span 0.12 eV, or 6% of HSE06's gap. From the vacuum, the 4 functionals' (0/-2) levels span 0.17 eV, or 9% of HSE06's gap.", "states": [{"charge": 1, "method": "HSE06", "net_spin_μB": 1, "structure": "One S lies 0.52 Å from the sheet's middle plane, in a hollow, with 3 W at 2.22 Å and 3 S at 2.42 Å.", "largest_moments_μB": ["S 0.33", "S 0.14", "S 0.14", "S 0.14"], "Bader_charges_e": ["S -0.51"], "one_electron_levels_in_the_gap_eV": {"HSE06": ["0.06: up, filled, 69% on S, 30% on W", "1.37: down, empty, 81% on S, 19% on W"], "r²SCAN+rVV10 with spin–orbit coupling": ["0.08: filled", "0.88: empty"]}, "charge_correction_eV": 0.77, "nearest_atoms": ["S 0.00 0.00 0.65", "W 0.00 2.17 0.19", "W 1.88 -1.09 0.19", "W -1.88 -1.09 0.19", "S 1.87 1.08 1.74", "S 0.00 -2.16 1.74", "S -1.87 1.08 1.74", "S 1.65 0.95 -1.32", "S 0.00 -1.91 -1.32", "S -1.65 0.95 -1.32"]}, {"charge": 0, "method": "HSE06", "net_spin_μB": 0, "structure": "One S lies 0.99 Å from the sheet's middle plane, in a hollow, with 3 W at 2.29 Å and 3 S at 2.39 Å. The sheet bends by 0.3 Å across the cell.", "Bader_charges_e": ["S -0.58"], "one_electron_levels_in_the_gap_eV": {"HSE06": ["0.16: filled, 58% on S, 42% on W"], "r²SCAN+rVV10 with spin–orbit coupling": ["0.18 (×2): filled"]}, "nearest_atoms": ["S 0.00 0.00 1.23", "W 0.00 2.13 0.39", "W 1.84 -1.06 0.39", "W -1.84 -1.06 0.39", "S 2.00 1.15 1.84", "S 0.00 -2.31 1.84", "S -2.00 1.15 1.84", "S 1.60 0.93 -1.14", "S 0.00 -1.85 -1.14", "S -1.60 0.93 -1.14"], "next_states_found": [{"higher_by_eV": {"HSE06": 1.17}, "net_spin_μB": 0, "structure": "One W lies 1.01 Å sideways from a site of W, with 7 S at 2.14, 2.42 (×4) and 3.07 (×2) Å and 4 W at 2.68 (×2) and 3.45 (×2) Å. From it, that site's other neighbours are 2 S at 3.99 Å. One S lies 1.13 Å sideways from a site of W, with 3 W at 2.14 and 2.39 (×2) Å and 2 S at 2.33 Å."}]}, {"charge": -1, "method": "HSE06", "net_spin_μB": 1, "structure": "One S lies in the sheet's middle plane, in a hollow, with 3 W at 2.12 and 2.36 (×2) Å and 2 S at 2.35 Å. Of the host's atoms, these have drawn together: W–W from 3.22 to 2.73 Å (×2). Of the host's atoms, these have drawn apart: S–W from 2.41 to 3.99 Å (×2).", "largest_moments_μB": ["W 0.28", "W 0.28", "W 0.16"], "Bader_charges_e": ["S -0.54"], "one_electron_levels_in_the_gap_eV": {"HSE06": ["0.26: up, filled, 66% on W, 34% on S", "0.32: up, filled, 61% on S, 39% on W", "0.60: up, filled, 56% on W, 44% on S", "1.81: up, empty, 62% on W, 38% on S", "0.01: down, filled, 62% on W, 38% on S", "0.31: down, filled, 65% on W, 35% on S", "0.38: down, filled, 61% on S, 39% on W", "1.33: down, empty, 60% on W, 40% on S"], "r²SCAN+rVV10 with spin–orbit coupling": ["0.03: filled", "0.22: filled", "0.26: filled", "0.42: filled", "0.46: filled", "0.58: filled", "0.91: empty", "1.39: empty"]}, "charge_correction_eV": 0.73, "nearest_atoms": ["S 0.00 0.00 -0.01", "W -1.84 1.06 0.00", "S 1.19 -0.69 -1.91", "S 1.19 -0.69 1.90", "W 0.82 -2.22 0.00", "W 2.33 0.40 0.00", "S -1.15 2.73 -1.59", "S -2.94 -0.36 -1.59", "S -1.15 2.72 1.59", "S -2.94 -0.36 1.59", "S 2.08 2.39 -1.48", "S -1.03 -3.00 -1.48", "S 2.08 2.39 1.48", "S -1.03 -3.00 1.48", "W 0.47 3.50 0.00", "W -2.79 -2.16 0.00"], "next_states_found": [{"higher_by_eV": {"HSE06": 0.34}, "net_spin_μB": 3, "structure": "One W lies 1.14 Å sideways from a site of W, with 7 S at 2.28, 2.41 (×4) and 2.89 (×2) Å and 4 W at 2.61 (×2) and 3.57 (×2) Å. From it, that site's other neighbours are 2 S at 4.01 Å. One S lies 1.14 Å sideways from a site of W, with 2 S at 2.27 Å and 3 W at 2.28 and 2.38 (×2) Å."}]}, {"charge": -2, "method": "HSE06", "net_spin_μB": 0, "structure": "One S lies in the sheet's middle plane, in a hollow, with 3 W at 2.11 and 2.35 (×2) Å and 2 S at 2.38 Å. Of the host's atoms, these have drawn together: W–W from 3.22 to 2.78 Å (×2). Of the host's atoms, these have drawn apart: S–W from 2.41 to 4.00 Å (×2).", "Bader_charges_e": ["S -0.56"], "one_electron_levels_in_the_gap_eV": {"HSE06": ["0.02: filled, 61% on W, 39% on S", "0.50: filled, 64% on S, 36% on W", "0.60: filled, 67% on W, 33% on S", "0.82: filled, 58% on W, 42% on S"], "r²SCAN+rVV10 with spin–orbit coupling": ["0.06 (×2): filled", "0.50 (×2): filled", "0.58 (×2): filled", "0.78 (×2): filled"]}, "charge_correction_eV": 2.99, "nearest_atoms": ["S 0.00 0.00 -0.01", "W -1.82 1.05 0.00", "W 0.81 -2.20 0.00", "W 2.31 0.40 0.00", "S 1.22 -0.70 -1.93", "S 1.21 -0.70 1.92", "S -1.27 2.74 -1.61", "S -3.00 -0.27 -1.61", "S -1.27 2.73 1.60", "S -3.00 -0.27 1.60", "S -1.06 -2.93 -1.47", "S 2.01 2.38 -1.47", "S -1.06 -2.93 1.47", "S 2.00 2.38 1.47", "W 0.34 3.48 0.00", "W -2.85 -2.04 0.00"]}], "lowest_neutral_shapes_of_the_search": [{"method": "r²SCAN+rVV10, roughly, in the small cell", "above_the_lowest_eV": 0.0, "net_spin_μB": 0, "structure": "One S lies 0.98 Å from the sheet's middle plane, in a hollow, with 3 W at 2.29 Å and 3 S at 2.38 Å. The sheet bends by 0.1 Å across the cell."}, {"method": "r²SCAN+rVV10, roughly, in the small cell", "above_the_lowest_eV": 0.85, "net_spin_μB": 0, "structure": "One W lies 1.35 Å sideways from a site of W, with 7 S at 2.42 (×5) and 2.64 (×2) Å and 4 W at 2.52 (×2), 3.60 and 3.62 Å. From it, that site's other neighbours are 2 S at 4.06 Å. One S lies 1.07 Å sideways from a site of W, with 2 S at 2.24 Å and 3 W at 2.36, 2.38 and 2.42 Å."}, {"method": "r²SCAN+rVV10, roughly, in the small cell", "above_the_lowest_eV": 1.04, "net_spin_μB": 0, "structure": "One W lies 1.02 Å sideways from a site of W, with 7 S at 2.13, 2.42 (×3), 2.43, 3.06 and 3.08 Å and 4 W at 2.65 (×2) and 3.45 (×2) Å. From it, that site's other neighbours are 2 S at 3.95 and 3.97 Å. One S lies 1.11 Å sideways from a site of W, with 3 W at 2.13, 2.36 and 2.40 Å and 2 S at 2.31 and 2.35 Å."}, {"method": "r²SCAN+rVV10, roughly, in the small cell", "above_the_lowest_eV": 1.2, "net_spin_μB": 0, "structure": "One W lies 1.28 Å along the normal from a site of W, with 4 S at 2.07 and 2.27 (×3) Å and 6 W at 3.56 (×4) and 3.57 (×2) Å. From it, that site's other neighbours are 3 S at 3.61 Å. One S lies 0.79 Å along the normal from a site of W, with 1 W at 2.07 Å and 3 S at 2.29 (×2) and 2.31 Å."}], "the_same_neutral_atoms_as_another_defect": {"lower_by_eV": {"HSE06": 4.6, "r²SCAN+rVV10": 4.55}, "method": "HSE06", "net_spin_μB": 0, "structure": "One S lies 1.88 Å beyond the sheet's outer plane of atoms, in line with a site of S along the normal, with 1 S at 1.93 Å."}, "run_times": ["r²SCAN+rVV10 single point in our DFT code (48 atoms): 14 s on 4 vCPUs (AMD EPYC).", "r²SCAN+rVV10 rough relaxations of the search, up to eight in turn, in our DFT code, 22 runs (49 atoms): 79 to 2,322 s each on 4 vCPUs (AMD EPYC, Intel Xeon).", "relaxations with a learned potential, and not DFT (49 atoms): 7 s on one shared H100.", "relaxations with the learned potential PET-MAD, and not DFT (49 atoms): 132 s on 16 vCPUs (AMD EPYC).", "r²SCAN+rVV10 single point in our DFT code, 7 runs (108 to 109 atoms): 24 to 110 s each on 16 vCPUs (AMD EPYC, Intel Xeon, Intel Xeon 6975P-C).", "r²SCAN+rVV10 relaxation in our DFT code, 10 runs (109 atoms): 37 to 442 s each on 16 vCPUs (AMD EPYC, AMD EPYC 9755, Intel Xeon).", "HSE06 single point in our DFT code (108 atoms): 12 s on one H200.", "HSE06 relaxation in our DFT code, 15 runs (109 atoms): 10 to 61 s each on one H100.", "HSE06 relaxation in our DFT code (109 atoms): 123 s on 16 vCPUs (AMD EPYC).", "r²SCAN+rVV10 search for a lower electronic state in our DFT code, 6 runs (109 atoms): 113 to 561 s each on 16 vCPUs (AMD EPYC, Intel Xeon).", "HSE06 search for a lower electronic state in our DFT code, 6 runs (109 atoms): 25 to 46 s each on one H100.", "screened hybrid single point in our DFT code (108 atoms): 218 s on 32 vCPUs (AMD EPYC).", "screened hybrid single point with a search for a lower electronic state in our DFT code, 5 runs (109 atoms): 29 to 76 s each on one H100.", "rev-vdW-DF2 single point in our DFT code (108 atoms): 20 s on 16 vCPUs (AMD EPYC).", "rev-vdW-DF2 relaxation with a search for a lower electronic state in our DFT code, 5 runs (109 atoms): 57 to 207 s each on 16 vCPUs (AMD EPYC, Intel Xeon).", "r²SCAN+rVV10 spin–orbit single point in our DFT code (108 atoms): 127 s on 32 vCPUs (Intel Xeon).", "r²SCAN+rVV10 spin–orbit single point with a search for a lower electronic state in our DFT code, 5 runs (109 atoms): 15 to 30 s each on one H100."]}